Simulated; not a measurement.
{"formula": "RbSH·H2O", "space_group": "Cmc2_1", "property": "refractive index and optical absorption", "method": {"name": "r²SCAN+rVV10 by independent particles, moved to HSE06's gap, without excitons, local fields, phonons or spin–orbit coupling", "program": "dft", "known_error": "In our tests on 54 crystals with direct gaps over 1.2 eV, it missed the refractive index measured below the gap by 3% on average, while Abbe numbers were about a quarter too high, and absorption near the edge was often only half the measured."}, "notes": ["The remaining notes are on the crystal's structure and ground state.", "The gap in r²SCAN+rVV10 is typically 20 to 30% too narrow, by our tests."], "caution": "The crystal's structure or ground state is in some doubt; see the notes after the results.", "structure": {"cell": {"a": 4.852, "b": 11.721, "c": 6.735}, "sites": [["Rb", "4a", 0, 0.1498, 0], ["O", "4a", 0, 0.1925, 0.4404], ["H", "4a", 0, 0.4294, 0.2984], ["H", "8b", 0.158, 0.1471, 0.4893], ["S", "4a", 0, 0.45, 0.1021]], "relaxed_in": "r²SCAN+rVV10", "starting_structure": "a calculated one, made by putting other elements into a structure from the Materials Project or the Crystallography Open Database and relaxing it with the learned potential PET-OMat"}, "values": {"refractive_index_at_long_wavelengths": 1.66, "electronic_permittivity": 2.75, "refractive_index_at_589_nm": 1.69, "refractive_index_at_589_nm_by_polarisation": {"along a": 1.7, "along b": 1.66, "along c": 1.7}, "birefringence_at_long_wavelengths": 0.04, "birefringence_at_589_nm": 0.044, "abbe_number": 34, "onset_of_direct_absorption_at_1_per_μm_eV": 5.32, "onset_above_band_gap_eV": 0.45, "onset_of_direct_absorption_at_10_per_μm_eV": 6.1, "direct_absorption_at_589_nm_per_μm": 0, "efficiency_of_an_ideal_solar_cell_0.5_μm_thick_by_direct_absorption_percent": 0.0}, "ground_state": {"method": "r²SCAN+rVV10", "program": "dft", "energy_above_hull_meV_per_atom": 14, "magnetic_order": "none"}, "notes_on_the_results": {"notes": ["Every transition is moved up by 0.70 eV, which makes the least direct gap 4.87 eV, as in HSE06. That is also its band gap.", "The transition across r²SCAN+rVV10's least direct gap, at Γ, is forbidden or nearly so: its Kane energy 2|p|²/m is under 0.01 eV. The first transition at that point whose mean Kane energy is 1 eV or more lies 0.44 eV higher.", "Direct absorption that is under 1 per μm, but can still matter in a thick piece, begins at the least direct gap of 4.87 eV.", "Some polarisation reaches 1 per μm at 5.30 eV, and at 5.82 eV all of them do, a spread of 0.51 eV. By axis, it is first reached at 5.30 eV along a, 5.31 eV along b and 5.82 eV along c.", "Up to 12 eV, the mean ε₂, smoothed by 0.1 eV, has peaks of 3.1 at 6.6 eV, 3.1 at 7.5 eV, 4.1 at 9.0 eV and 2.5 at 10.8 eV.", "The onsets share the error of HSE06's gap. In our tests on crystals other than halides to which it gave 4 to 6 eV, HSE06 missed 14 measured band gaps by 0.4 eV on average, nearly always too narrow, and 28 edges of absorption by as much, either way.", "The remaining notes are on the crystal's structure and ground state.", "The crystal's relaxation moved far from the starting structure."]}, "run_times": {"this_property": ["HSE06 single point with band energies (12 atoms, 36 k-points, bands at 4 k-points): 12 s on 16 vCPUs (Intel Xeon).", "r²SCAN+rVV10 single point with independent-particle optics (12 atoms, 96 k-points, 48-point k-mesh for the optics, 64 bands, k·p interpolation between the k-points): 34 s on 4 vCPUs (Intel Xeon).", "r²SCAN+rVV10 single point with independent-particle optics (12 atoms, 96 k-points, 1 k-point for the optics, 23 empty bands): 27 s on 4 vCPUs (Intel Xeon).", "Together these used 7.3 vCPU-minutes."]}}